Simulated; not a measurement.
{"formula": "Mg8Ag2Sn", "space_group": "C2/m", "property": "Bader charges", "method": {"name": "r²SCAN, with Bader's analysis of an all-electron density by linearised augmented plane waves (LAPW), on the structure that was relaxed by PAW", "program": "The DFT code, after a first analysis in the DFT code", "known_error": "LAPW is used since a first analysis by PAW showed a very flat density between the atoms. There a small change of the density can create, remove or multiply the electrons outside the atoms, and the DFT code warns that even a small error or strain can change an atom's charge by over 1 e. We give no figure for LAPW's own error, and these values are for one functional, one volume and one k-mesh, and for its default basis. A larger basis can still change or remove a faint maximum."}, "notes": ["Sites are numbered by element in the order of the structure's list, and are given only where an element's atoms differ by 0.05 e or more.", "A Bader charge is not an oxidation state: in a salt it's usually smaller, and in an alloy it also counts how the atoms share the space.", "Our own script averages the atoms' charges, and gives any maximum of the density on a bond between two like atoms of a non-metal or metalloid to those atoms.", "Electrons between the atoms, as in an electride, count as an atom's unless the density has a maximum there.", "The values leave out spin–orbit coupling."], "values": {"mean_charges_e": {"Mg": 1.22, "Ag": -3.51, "Sn": -2.77}, "charges_of_unlike_sites_e": {"Mg1": 1.37, "Mg2": 1.14, "Mg3": 1.19}, "mean_basin_volumes_Å3": {"Mg": 10.7, "Ag": 51.6, "Sn": 54.1}}, "structure": {"cell": {"a": 7.906, "b": 12.844, "c": 5.084, "beta": 110.03}, "sites": [["Mg", "4g", 0, 0.2313, 0], ["Mg", "4i", 0.3976, 0, 0.2017], ["Mg", "8j", 0.2054, 0.1212, 0.6041], ["Ag", "4h", 0, 0.3055, 0.5], ["Sn", "2a", 0, 0, 0]], "relaxed_in": "r²SCAN", "starting_structure": "a calculated one from the Alexandria database"}, "ground_state": {"method": "r²SCAN", "program": "dft", "energy_above_hull_meV_per_atom": 108, "magnetic_order": "none"}, "notes_on_the_results": {"notes": ["LAPW finds no maxima of the density that belong to no atom, but a small change of the density could create some.", "A run by PAW on the same build, with a cutoff of 700 eV, has no electrons outside the atoms, and the same charges within 0.02 e."]}, "run_times": {"this_property": ["r²SCAN single point with Bader charges (11 atoms, 350 k-points): 15 s on 16 vCPUs (Intel Xeon).", "r²SCAN all-electron LAPW single point with Bader charges (11 atoms, 350 k-points): 3.0 min on 4 vCPUs (Intel Xeon).", "r²SCAN single point with Bader charges (11 atoms, 350 k-points, 700 eV cutoff): 45 s on 4 vCPUs (Intel Xeon).", "Together these used 19 vCPU-minutes."]}}